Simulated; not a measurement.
{"formula": "Cu2WS4", "space_group": "I-42m", "property": "point defect", "of": {"defect": "interstitial W"}, "method": {"name": "r²SCAN+rVV10 supercell at one k-point, searched from several starting structures in PBEsol, corrected for its size, and set against HSE06's band edges", "program": "VASP 6.6.1, with our DFT code for the band edges and the permittivity, and pydefect 0.10.1 for the correction"}, "notes": ["Charges from +6 to −4 were calculated, in a supercell of 56 atoms whose images lie 10.8 Å apart. There, at one mean-value k-point, away from Γ, VASP relaxed 32 defect structures with PBEsol, and then, with r²SCAN+rVV10, the best at each charge that the defect held. A relaxation stops, often at its first step in the second functional, once it is predicted to gain under 4 meV more in the first or 8 meV in the second, and that gain is counted. One that runs out of steps may have up to 50 meV left. The size correction (after Kumagai and Oba) uses a static permittivity of 5.0 to 7.5 by axis.", "The remaining notes are on the crystal's structure and ground state.", "r²SCAN+rVV10 puts Cu's and Ag's filled d levels too high, so such a compound's gap is typically 0.6 to 1.1 eV too narrow, and can close."], "caution": "Some of these results are doubtful; see the notes after them.", "structure": {"cell": {"a": 5.393, "c": 10.119}, "sites": [["Cu", "4c", 0, 0.5, 0], ["W", "2a", 0, 0, 0], ["S", "8i", 0.239, 0.239, 0.1274]], "relaxed_in": "r²SCAN+rVV10", "starting_structure": "a measured one from the Crystallography Open Database"}, "values": {"host_band_gap_eV": 2.33, "stable_charges": [2, 1, 0, -1], "transition_levels": [{"charges": "+2/+1", "above_valence_band_eV": 0.66, "below_conduction_band_eV": 1.67}, {"charges": "+1/0", "above_valence_band_eV": 1.25, "below_conduction_band_eV": 1.08}, {"charges": "0/-1", "above_valence_band_eV": 1.62, "below_conduction_band_eV": 0.71}], "formation_energy_with_fermi_level_at_valence_band_top_eV": {"+3": 4.15, "+2": 3.81, "+1": 4.47, "0": 5.72, "-1": 7.34}, "formation_energy_with_fermi_level_in_mid_gap_eV": 5.63, "growth_for_these_energies": {"favours_the_defect": "most", "chemical_potentials_from_elements_at_0_K_eV": {"W": -1.93}, "in_equilibrium_with": ["the phases into which the crystal would decompose, in its place", "solid WS₂ from the Materials Project", "solid CuS from our own calculations", "solid Cu₃S₂ (structure by analogy)"]}, "opposite_growth": {"chemical_potentials_from_elements_at_0_K_eV": {"W": -2.63}, "in_equilibrium_with": ["the phases into which the crystal would decompose, in its place", "solid WS₂ from the Materials Project", "solid CuS from our own calculations", "solid CuS₂ from the Materials Project"], "adds_to_formation_energy_eV": 0.7}, "unpaired_electrons": {"+2": 2, "+1": null, "0": 0, "-1": 1}, "capture_of_a_carrier": {"charge_before": 0, "captures": "hole", "zero_phonon_line_eV": 1.25, "relaxation_energy_eV": 0.08, "mean_phonon_energy_meV": null, "huang_rhys_factor": null, "classical_barrier_to_nonradiative_capture_eV": null, "emission_peak_if_radiative_eV": 1.17, "emission_width_at_300_K_eV": 0.15}}, "ground_state": {"method": "r²SCAN+rVV10", "program": "our DFT code", "energy_above_hull_meV_per_atom": 39, "magnetic_order": "none"}, "repeats": [{"of": "the study of a defect", "report": ["Where the record gives no value, any figure that this repeat has for it isn't a value either.", "With r²SCAN+rVV10, our DFT code recomputed the charge states that are stable or nearly so, on VASP's structures, with its own PAW files and elemental energies. The conditions of growth, the permittivity and HSE06's shift of the band edges weren't recomputed. Our DFT code's orbitals weren't examined, so VASP's runs decide which states count, and which of them move with a band edge. VASP's values are in brackets. Counting from the valence-band top, it has (+2/+1) at 0.69 eV (0.66 eV); (+1/0) at 1.28 eV (1.25 eV); (0/−1) at 1.57 eV (1.62 eV). The defect's formation energy in mid-gap is 5.65 eV (5.63 eV), and its cost there from its element is 3.72 eV (3.70 eV), and its emission peaks at 1.19 eV (1.17 eV). The band is 0.16 eV wide (0.15 eV) at 300 K. The light is that of the transition that was picked from VASP's levels, and its relaxation is 0.09 eV (0.08 eV).", "The repeat doesn't remove any doubt that the notes give."], "run_times": {"this_calculation": ["Our DFT code, r²SCAN+rVV10 single point, 7 runs (1 k-point): from 20 s (57 atoms) to 44 s (57 atoms, spin-polarised, charged cell) on 4 vCPUs (AMD EPYC), summing to 3.6 min.", "pydefect, finite-size charge corrections, 5 runs: 2 s each on 4 vCPUs (AMD EPYC), summing to 10 s.", "Our DFT code, r²SCAN+rVV10 single point with band energies, 2 runs (7 atoms, 147 k-points): 7 s (bands at 4 k-points) and 9 s (bands at 26 k-points) on 4 vCPUs (AMD EPYC).", "Together these used 16 vCPU-minutes."]}}], "notes_on_the_results": {"notes": ["Aligned by the mean electrostatic potential, HSE06's valence-band top lies 0.50 eV below r²SCAN+rVV10's, and its conduction-band bottom 0.23 eV above r²SCAN+rVV10's, whose gap is 1.60 eV with the supercell's settings. These values leave out spin–orbit coupling, which narrows the ground state's gap by 0.02 eV. Unless it is said below, a deep level stays put while those edges move, so its depth changes by that edge's shift.", "At a charge of +2, with two unpaired electrons and 69% of the atoms' spin on one W, it has 6 S at 2.43 to 2.69 Å, 1 W at 2.63 Å and 2 Cu at 2.67 Å. At a charge of +1, with one unpaired electron and 65% of the atoms' spin on one W, it has 6 S at 2.42 to 2.69 Å, 1 W at 2.55 Å and 2 Cu at 2.73 Å. At a charge of 0, it has 6 S at 2.39 to 2.73 Å, 1 W at 2.51 Å and 2 Cu at 2.71 Å. At a charge of −1, with one unpaired electron and 74% of the atoms' spin on three W, it has 4 S at 2.25 to 2.36 Å and 1 W at 2.73 Å.", "These energies put the crystal 39 meV per atom above its competing phases of other formulas, so it is taken as level with them, which narrows the chemical potentials' range or fixes them. From its element at 0 K, whatever else that would form, it costs 1.93 eV less.", "At a charge of 0 the defect can capture a hole from the valence-band top, which frees 1.25 eV. The atoms then move, by 1.6 amu^½ Å in mass-weighted distance, and give 0.08 eV to phonons, so the emission peaks at 1.17 eV. They relax too little within the cell for the phonons' energy to be told from noise, but by a classical estimate the band is 0.15 eV wide at half its height at 300 K. As it came, that energy is 30 meV, for a Huang–Rhys factor of 2.7, which is only for information. The two states' parabolas cross 4.3 eV up, which is the classical barrier to capture without light. Any error in HSE06's gap passes into these energies. This isn't the light of a transition within W's own d or f shells, which wasn't calculated. With so little relaxation the barrier can't be told from noise either. In our tests in GaN, this method's emission peaks were 0.15 to 0.9 eV too low.", "Where W has a partly filled d or f shell, its levels are less sure, since r²SCAN misplaces such a shell. The spin isn't settled, since with three unpaired electrons the charge of +1 lies only about 0.11 eV higher than with one.", "These numbers aren't settled, and are only for information. With the Fermi level at the valence-band top, the formation energy came out at 6.35 eV at a charge of +5, 9.88 eV at −2 and 16.73 eV at −4.", "With the Fermi level at the valence-band top, the formation energy is 5.07 eV at a charge of +4. By these runs that charge is never stable, and in a larger cell the defect may not keep it.", "The size correction reaches 2.8 eV, so the energy at a charge of +3 is less sure. Each charge's spin was chosen at a k-point that splits degenerate levels, and in PBEsol unless another came close there, so a higher one may be the true one. Only its likeliest places were calculated, so a lower one may have been missed. Only the nearest neighbours are listed, so longer bonds may be left out."], "on_the_method": {"known_error": "This sort of defect wasn't checked systematically, but donors' levels deeper than 0.1 eV were 0.4 eV from measured ones on average, and anion vacancies' 0.6 eV; formation energies were 0.5 eV off for Schottky and Frenkel pairs, nearly all in halides, and a like calculation of neutral oxygen vacancies was 0.8 eV off."}}, "run_times": {"this_property": ["Our DFT code, r²SCAN single point, 2 runs (7 atoms): 7 s (75 k-points) and 10 s (245 k-points) on 4 vCPUs (AMD EPYC).", "Our DFT code, r²SCAN single point with band energies, 3 runs (7 atoms, 75 k-points): from 9 s (bands at 12 k-points) to 14 s (bands at 63 k-points) on 4 vCPUs (AMD EPYC), summing to 34 s.", "Our DFT code, HSE06 single point with band energies (7 atoms, 75 k-points, bands at 5 k-points): 45 s on 16 vCPUs (AMD EPYC).", "Our DFT code, r²SCAN single point with band energies (7 atoms, 147 k-points, bands at 4 k-points): 9 s on 4 vCPUs (AMD EPYC).", "Our DFT code, r²SCAN DFPT Γ-point phonons, permittivity and Born charges with their ground state (7 atoms, 5×5×5 k-mesh, further k-points of its own for the field's response): 22 s on 16 vCPUs (AMD EPYC).", "pydefect, finite-size charge corrections, 42 runs: 2 to 3 s each on 4 vCPUs (AMD EPYC), summing to 94 s.", "Its runs, timed or not, include those on the perfect crystal, and any on an element, but not those behind its hull of competing phases."]}}